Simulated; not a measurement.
{"formula": "LaSbS2Br2", "space_group": "P2_1/c", "property": "a calculation that gave no result", "of": "the gap in a hybrid that is tuned to an exact condition in this crystal", "method": {"name": "an optimally tuned hybrid, starting from the crystal as relaxed in r²SCAN+rVV10", "program": "Our DFT code; Quantum ESPRESSO 7.5 and the patched development version 8.0dev_s227 for the tuning; Wannier90 4.0.3", "in_general": "It is a PBE-based variant of Wing et al.'s hybrid (arXiv:2012.03278). Exact exchange has a share 1/ε∞ at long range. At short range it is tuned until removing an electron from a valence Wannier function costs its level's depth. Elements beyond Ni bring spin–orbit coupling. On 16 simple solids' measured cells, ours missed measured gaps by 0.13 eV on average, 0.4 at worst, allowing for omitted zero-point motion. Quantum ESPRESSO gives the energies, Wannier90 the function, pydefect the images' term and our DFT code the bands. Our own scripts find the share and the function's level and spread, and take spin–orbit coupling and off-mesh edges from a simpler hybrid."}, "notes": ["Its times may leave out other runs that it had begun."], "structure": {"cell": {"a": 8.796, "b": 9.226, "c": 17.235, "beta": 104.43}, "sites": [["La", "4e", 0.1125, 0.1307, 0.2354], ["La", "4e", 0.3775, 0.6239, 0.256], ["Sb", "4e", 0.2277, 0.6584, 0.9462], ["Sb", "4e", 0.2328, 0.0464, 0.9569], ["S", "4e", 0.0287, 0.6498, 0.4492], ["S", "4e", 0.1613, 0.6699, 0.8017], ["S", "4e", 0.1644, 0.0703, 0.8121], ["S", "4e", 0.4262, 0.6481, 0.4483], ["Br", "4e", 0.0532, 0.617, 0.1261], ["Br", "4e", 0.3375, 0.5668, 0.6573], ["Br", "4e", 0.3419, 0.1801, 0.6647], ["Br", "4e", 0.4223, 0.1208, 0.3685]], "relaxed_in": "r²SCAN+rVV10", "starting_structure": "a measured one from the Crystallography Open Database"}, "notes_on_the_results": {"notes": ["The electrons did not reach self-consistency in the tuning's supercell."]}, "run_times": {"this_calculation": ["Our DFT code, r²SCAN DFPT permittivity and Born charges with their ground state (48 atoms, 12 k-points, further k-points of its own for the field's response): 2.5 min on 16 vCPUs (AMD EPYC)."]}}